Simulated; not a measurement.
{"formula": "Ni2Ge", "space_group": "P2_1/m", "property": "plasma frequency and Fermi velocity", "method": {"name": "r²SCAN", "program": "The DFT code and BoltzTraP2 26.3.1", "known_error": "In our tests on 28 metals, its plasma frequencies missed the measured ones by 13% in the median and were mostly too high, most of all in the magnets Fe and FeSn, at 1.7 and 2.6 times the measured."}, "notes": ["BoltzTraP2 interpolated the bands from 2100 irreducible k-points. The sums over the Fermi surface are at 300 K, without spin–orbit coupling. The plasma frequency is Drude's, unscreened. All electrons are taken to have one mean free path λ, which isn't calculated. Correlations that make electrons heavier are left out."], "caution": "The crystal's structure or ground state is in some doubt; see the notes after the results.", "structure": {"cell": {"a": 3.558, "b": 3.453, "c": 5.884, "beta": 96.21}, "sites": [["Ni", "2e", 0.1812, 0.25, 0.1549], ["Ni", "2e", 0.7486, 0.25, 0.5035], ["Ge", "2e", 0.2978, 0.25, 0.7739]], "relaxed_in": "r²SCAN", "starting_structure": "a calculated one from the Alexandria database"}, "values": {"plasma_frequency_eV": 3.58, "rms_fermi_velocity_1e5_m_per_s": 4.04, "resistivity_times_mean_free_path_1e-16_ohm_m2": 18.1, "lowest_plasma_frequency_eV": 2.75, "highest_plasma_frequency_eV": 4.8, "resistivity_times_mean_free_path_along_best_axis_1e-16_ohm_m2": 11.2, "resistivity_times_mean_free_path_along_worst_axis_1e-16_ohm_m2": 27.3}, "ground_state": {"method": "r²SCAN", "program": "dft", "energy_above_hull_meV_per_atom": 24, "magnetic_order": "none"}, "notes_on_the_results": {"notes": ["The plasma frequency is 4.80 eV at 3° from [10−1], 2.80 along b and 2.75 at 25° from [101], with a root mean square of 3.58. On their own k-mesh, these sums have 0.36 states per eV and atom at the Fermi level.", "The resistivity times λ is 11.2 × 10⁻¹⁶ Ω m² at 3° from [10−1], 24.9 along b and 27.3 at 24° from [101], with a harmonic mean of 18.1.", "The remaining notes are on the crystal's structure and ground state.", "Another structure of this formula, one from the Materials Project in space group Pnma, lies 22 meV per atom below the crystal."]}, "run_times": {"this_property": ["r²SCAN single point with band energies, 3 runs (6 atoms, 630 k-points): from 14 s (bands at 300 k-points) to 21 s (bands at 320 k-points) on 4 vCPUs (AMD EPYC), summing to 50 s.", "r²SCAN single point with band energies, 3 runs (6 atoms, 630 k-points): from 11 s to 13 s (both of those: bands at 1,050 k-points) on 16 vCPUs (AMD EPYC), summing to 37 s.", "BoltzTraP2, band interpolation and Boltzmann transport, 3 runs (6 atoms, 4 bands): from 6 s (300 irreducible k-points) to 20 s (2,100 irreducible k-points) on 4 vCPUs (AMD EPYC), summing to 33 s.", "Together these used 15 vCPU-minutes."]}}